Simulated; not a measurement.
{"formula": "GeAs2Te4", "space_group": "R-3m", "property": "vacancy", "of": {"defect": "Ge vacancy", "charge": 0}, "method": {"name": "r²SCAN+rVV10 supercell, relaxed in a fixed cell", "program": "dft", "known_error": "In 25 pure metals the vacancy's energy was 0.3 eV from the measured one on average and up to 1.1 eV off, and five vacancies other than O's in compounds with a gap were 0.2 to 1.1 eV too low; no alloy or metallic compound was checked, and of magnetic compounds only two oxides, whose O vacancies were 0.3 and 0.9 eV too high."}, "notes": ["It is in a supercell of 63 atoms that repeats every 12.3 Å.", "In the compound the chemical potential of Ge is at most its element's, and wherever it is lower, the vacancy costs less by as much.", "This functional tends to spread holes that may really be localised, with a distortion and a deep level, and no starting structure was made to localise a single one.", "Only the neutral defect was calculated, though in a crystal with a gap a charged one may cost less.", "The values leave out spin–orbit coupling.", "The remaining notes are on the crystal's structure and ground state.", "The ground state's two gaps alone don't show whether spin–orbit coupling has inverted the bands.", "With spin–orbit coupling a gap in r²SCAN+rVV10 is usually too narrow, unless the bands are inverted, so it needn't be nearer the real one than the gap without."], "caution": "Some of these results are doubtful; see the notes after them.", "values": {"formation_energy_with_its_atom_put_in_its_element_eV": 0.01, "the_same_with_no_atom_moved_eV": 0.24, "element_as": "Ge (space group Fd-3m)", "change_of_net_moment_muB": 0.0}, "structure": {"cell": {"a": 4.094, "c": 39.769}, "sites": [["Ge", "3a", 0, 0, 0], ["As", "6c", 0, 0, 0.4237], ["Te", "6c", 0, 0, 0.1295], ["Te", "6c", 0, 0, 0.2896]], "relaxed_in": "r²SCAN+rVV10", "starting_structure": "a calculated one from the Materials Project"}, "ground_state": {"method": "r²SCAN+rVV10", "program": "dft", "energy_above_hull_meV_per_atom": 22, "magnetic_order": "none"}, "notes_on_the_results": {"notes": ["Relaxing moves the nearest atoms: 6 Te by 0.05 Å inwards on average.", "The crystal's gap in r²SCAN+rVV10 is 0.25 eV, and the vacancy leaves 2.0 holes in the valence band or near it. Electrons or holes crowd the band of so small a cell, and an estimate of that, 0.44 eV, has been taken off the energy. Even so, the vacancy's energy can lie 0.5 eV from a lone one's.", "The vacancy is set against the supercell relaxed without it, which lies 0.18 eV under the undistorted crystal. A learned potential (PET-OMat) gave DFT its first guess, and found no other low minimum by pushing the atoms around this vacancy. Four further starting structures for DFT had a new bond or two between the vacancy's anions. One of those gave the lowest form, though those anions moved apart again. Its lead over the other forms may include the crystal's own gain. Also relaxed: the same site from its first guess, 0.24 eV higher (its largest move is As's 0.15 Å).", "The remaining notes are on the crystal's structure and ground state.", "In r²SCAN+rVV10, a gap as narrow as this crystal's is often half the real one, or less."]}, "run_times": {"this_property": ["The learned potential PET-OMat, relaxations of a supercell with a vacancy (62 atoms, 1 defect position): 28 s on 16 vCPUs (AMD EPYC).", "r²SCAN+rVV10 relaxation in a fixed cell, 6 runs (9 k-points): from 52 s (62 atoms, 8 steps) to 3.8 min (62 atoms, 14 steps) on 16 vCPUs (AMD EPYC), summing to 12 min.", "r²SCAN+rVV10 single point, 14 runs: from 23 s (62 atoms, 9 k-points) to 2.5 min (63 atoms, 3×3×3 k-mesh) on 16 vCPUs (AMD EPYC), summing to 20 min.", "r²SCAN+rVV10 single point, 2 runs (7 atoms): 9 s (81 k-points) and 15 s (243 k-points) on 4 vCPUs (AMD EPYC).", "Together these used 8.5 vCPU-hours.", "Its runs, timed or not, include those on the perfect crystal, but not any shared ones behind its element's energy."]}}